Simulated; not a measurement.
{"formula": "EuRuRhGe2", "space_group": "I-4m2", "property": "Mössbauer parameters", "of": {"nucleus": "151Eu"}, "method": {"name": "r²SCAN", "program": "dft", "known_error": "In our tests its isomer shifts missed 26 measured ones by 1.3 mm/s on average, of a range of 14."}, "notes": ["The parameters are for atoms at rest. Velocities are for the γ ray of 21.54 keV. The coupling is eQVzz, for the ground level's tabulated quadrupole moment Q of +903 mb (Stone, IAEA, INDC(NDS)-0833, 2021).", "The isomer shift is against EuF₃, from the density at the nucleus by a straight line that is fitted to the measured shifts of 26 sites. It spreads the shifts of Eu(II) about half as widely again as they are measured. For Eu(III) it has held only in oxides and a fluoride. Beside Cl and Br, r²SCAN left that ion partly divalent, and its shift 4 mm/s too low. We haven't compared this nucleus's calculated couplings with measured ones.", "Spin–orbit coupling is left out, which can move the gradients at and beside Eu. In our tests it moved some heavy elements' by next to nothing, and Bi's in Bi₂Se₃ by over half.", "The gradients are those of the magnetic state, whose order, uneven filling of the orbitals or slight distortion can give a site a gradient or an asymmetry that the structure's symmetry forbids.", "In a metal, Eu that is really trivalent or of intermediate valence can come out too nearly divalent, with a shift that is several mm/s too low.", "The remaining notes are on the crystal's structure and ground state.", "r²SCAN puts Eu's filled 4f levels too high, which narrows the gap of a compound of divalent Eu or closes it, and its volume can be 5% too small. It also binds trivalent Eu too weakly, by about 0.6 eV for each Eu atom beyond its usual error, in our test against measurement.", "r²SCAN can choose the wrong magnetic order in a metal."], "caution": "The crystal's structure or ground state is in some doubt; see the notes after the results.", "structure": {"cell": {"a": 4.223, "c": 10.327}, "sites": [["Eu", "2a", 0, 0, 0], ["Ru", "2c", 0, 0.5, 0.25], ["Rh", "2d", 0, 0.5, 0.75], ["Ge", "4e", 0, 0, 0.3673]], "relaxed_in": "r²SCAN", "starting_structure": "a calculated one from the Open Quantum Materials Database"}, "values": {"sites": {"Eu": {"isomer_shift_mm_per_s": -7.8, "quadrupole_coupling_mm_per_s": -18.11, "Vzz_1e21_V_per_m2": -14.4, "asymmetry": 0, "Vzz_axis": "along c"}}}, "ground_state": {"method": "r²SCAN", "program": "dft", "energy_above_hull_meV_per_atom": 0, "magnetic_order": "ferromagnetic", "kind_of_order_is_decided_in_this_method": false}, "notes_on_the_results": {"notes": ["No hyperfine field is given, since in our tests at Eu and Gd its contact part was 3 to 8 times the whole measured field.", "The remaining notes are on the crystal's structure and ground state.", "The magnetic order is undecided, since the lowest states are too close to rank with confidence."]}, "run_times": {"this_property": ["r²SCAN single point with electric field gradients (5 atoms, 4,608 k-points, spin-polarised): 47 s on 16 vCPUs (AMD EPYC).", "r²SCAN single point with electric field gradients (5 atoms, 2,025 k-points, spin-polarised): 59 s on 4 vCPUs (AMD EPYC).", "Together these used 16 vCPU-minutes."]}}